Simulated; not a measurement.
{"material": "ZnO with Be on 50% of the cation sites, stress-free", "series": ["ZnO with 24 X on cation sites, in a cell of 48 formula units, stress-free: the element X changes", "ZnO with n Be on cation sites, in a cell of 48 formula units, stress-free: the number n changes"], "method": "Plane-wave PAW DFT in our DFT code, with static nuclei, in a neutral periodic cell of 48 formula units, Zn24Be24O48. Structures were searched with the learned potential PET-MAD, which also proposed the steps, and relaxed on r²SCAN+rVV10's forces at the k-point (¼, ¼, ¼). Values in r²SCAN, PBEsol and LDA are each relaxed again in that functional, on its own lattice, and HSE06's are single points on the r²SCAN+rVV10 structures. Energies, gaps and charges are taken on four k-points that include Γ, after a search for lower electronic states, which also tries spin in the main method, and in the others if the gap is narrow. A gap is between the last filled and the first empty level there, a defect's included. The smooth cutoff is centred at 570 eV, or 510 eV in HSE06. The cell's size and c/a are free, and it keeps its hexagonal or cubic shape. The cations are in one fixed quasi-random arrangement. Coordinations are Hoppe's effective ones, with their weighted bond lengths. The layered structure is the wurtzite's own cell, relaxed with each column's mean buckling held at zero, so it needn't be a minimum. Rock salt and zinc blende have a quasi-random arrangement of their own. Two cells' levels are lined up by the mean electrostatic potential at their O atoms. There is no vibrational, surface or interface energy.", "known_errors": ["The checks against measurements give mean differences, for r²SCAN+rVV10 unless another method is named. Our marks were set beforehand. A value's is in brackets, and changes between compositions or stresses have to be within 50% of their size, with 80% going the right way.", "The lattice constant a, against AlScN and GaScN films: 0.8% off on 13 values (mark 1%); the changes are 31% off; 9 of 9 go the right way. This met our marks.", "The ratio c/a, against AlScN, AlBN, GaScN and ZnMgO films: 0.9% off on 20 values (mark 1.5%); the changes are 33% off; 12 of 12 go the right way. This met our marks.", "The HSE06 gap, against AlScN, AlBN, AlYN and ZnMgO films: 12% off on 13 values (mark 10%); the changes are 39% off; 7 of 8 go the right way. This missed our marks.", "The dopant's share past which rock salt is lower than wurtzite, against where it first appears in films: 33% off on 4 values (mark 25%). This missed our marks. It's 49% against 35 to 40% in AlScN, 37% against 58% in ZnMgO, and 19% against 30% in AlCrN.", "Other dopants weren't checked, nor the effects of vacancies or strain.", "VASP's r²SCAN+rVV10 differs by 1% on 7 energies (of 339 meV per formula unit on average).", "In undoped crystals, on 33 energies (of 350 meV per formula unit on average), the differences from the RPA are 3% for r²SCAN+rVV10, 5% for r²SCAN, 9% for PBEsol, 6% for LDA and 4% for HSE06.", "A doped cell's stress-free phases are searched twice, the second time harder. So a lower form may remain.", "Another quasi-random arrangement of the dopants changed 36 energies between phases by 5% on average, and 27 meV per formula unit at most."], "energy_over_the_wurtzite_phase_meV_per_formula_unit": {"layered hexagonal (held flat)": {"r²SCAN+rVV10": 223.3, "r²SCAN": 214.4, "PBEsol": 219.9, "LDA": 239.7, "HSE06": 208.1, "methods_agree_on_the_sign": "yes"}, "zinc blende": {"r²SCAN+rVV10": -14.9, "r²SCAN": -13.5, "PBEsol": -16.1, "LDA": -18.3, "HSE06": -9.9, "methods_agree_on_the_sign": "yes"}}, "lowest_of_these": {"r²SCAN+rVV10": "zinc blende", "r²SCAN": "zinc blende", "PBEsol": "zinc blende", "LDA": "zinc blende", "HSE06": "zinc blende"}, "changes": {"from": "ZnO, stress-free", "the layered hexagonal (held flat) phase's energy over the wurtzite phase's, in meV per formula unit": {"r²SCAN+rVV10": 115.7, "r²SCAN": 95.6, "PBEsol": 98.2, "LDA": 115.3, "HSE06": 76.9, "methods_agree_on_the_sign": "yes"}, "the zinc blende phase's energy over the wurtzite phase's, in meV per formula unit": {"r²SCAN+rVV10": -32.3, "r²SCAN": -31.5, "PBEsol": -30.1, "LDA": -31.5, "HSE06": -32.8, "methods_agree_on_the_sign": "yes"}, "the wurtzite phase's gap, in eV": {"r²SCAN+rVV10": 1.82, "r²SCAN": 1.8, "PBEsol": 1.73, "LDA": 1.8, "HSE06": 1.8, "methods_agree_on_the_sign": "yes"}, "the wurtzite phase's last filled and first empty levels, in eV": {"HSE06": [-0.33, 1.47]}}, "phases": {"wurtzite": {"search": "PET-MAD relaxed 51 starts, of which 51 kept this phase, and r²SCAN+rVV10 refined 2.", "r²SCAN+rVV10": {"a_A": 2.959, "c_A": 4.779, "c_over_a": 1.615, "mean_u": 0.3793, "least_and_most_buckling_of_a_column_A": [0.42, 0.72], "volume_per_cation_site_A3": 18.12, "by_element": {"Zn": {"coordination": 4.0, "bond_A": 1.941, "bader_charge_e": 1.29}, "Be": {"coordination": 3.9, "bond_A": 1.68, "bader_charge_e": 1.76}, "O": {"coordination": 3.3, "bond_A": 1.756, "bader_charge_e": -1.52}}}, "r²SCAN": {"a_A": 2.967, "c_A": 4.791}, "PBEsol": {"a_A": 2.963, "c_A": 4.791}, "LDA": {"a_A": 2.929, "c_A": 4.741}, "gap_eV": {"r²SCAN+rVV10": 3.03, "r²SCAN": 3.06, "PBEsol": 2.45, "LDA": 2.61, "HSE06": 4.37}}, "layered hexagonal (held flat)": {"r²SCAN+rVV10": {"a_A": 3.022, "c_A": 4.788, "c_over_a": 1.584, "mean_u": 0.5, "least_and_most_buckling_of_a_column_A": [0.0, 0.0], "volume_per_cation_site_A3": 18.94, "by_element": {"Zn": {"coordination": 3.7, "bond_A": 1.941, "bader_charge_e": 1.31}, "Be": {"coordination": 3.2, "bond_A": 1.622, "bader_charge_e": 1.76}, "O": {"coordination": 2.6, "bond_A": 1.688, "bader_charge_e": -1.54}}}, "r²SCAN": {"a_A": 3.019, "c_A": 4.885}, "PBEsol": {"a_A": 3.026, "c_A": 4.81}, "LDA": {"a_A": 3.002, "c_A": 4.69}, "gap_eV": {"r²SCAN+rVV10": 2.94, "r²SCAN": 2.93, "PBEsol": 2.41, "LDA": 2.61, "HSE06": 4.31}, "last_filled_and_first_empty_levels'_shifts_from_the_wurtzite_phase_eV": {"HSE06": [0.01, -0.05]}}, "rock salt": {"search": "PET-MAD relaxed 27 starts, of which 0 kept this phase, and r²SCAN+rVV10 refined 2.", "not_found": "In r²SCAN+rVV10 it distorted past our own limit of 0.40 Å rms. It ended 0.93 Å rms from that lattice's sites. That end lies at +356.9 meV per formula unit from the wurtzite phase."}, "zinc blende": {"search": "PET-MAD relaxed 51 starts, of which 51 kept this phase, and r²SCAN+rVV10 refined 2.", "r²SCAN+rVV10": {"a_A": 4.16, "volume_per_cation_site_A3": 17.99, "by_element": {"Zn": {"coordination": 4.0, "bond_A": 1.944, "bader_charge_e": 1.27}, "Be": {"coordination": 3.9, "bond_A": 1.677, "bader_charge_e": 1.76}, "O": {"coordination": 3.3, "bond_A": 1.753, "bader_charge_e": -1.52}}}, "r²SCAN": {"a_A": 4.17}, "PBEsol": {"a_A": 4.167}, "LDA": {"a_A": 4.12}, "gap_eV": {"r²SCAN+rVV10": 2.95, "r²SCAN": 2.97, "PBEsol": 2.37, "LDA": 2.54, "HSE06": 4.26}, "last_filled_and_first_empty_levels'_shifts_from_the_wurtzite_phase_eV": {"HSE06": [-0.01, -0.11]}}}, "r²SCAN+rVV10_structure_of_the_wurtzite_phase": {"cell_A": [[8.878, 0.0, 0.0], [0.0, 10.251, 0.0], [0.0, 0.0, 9.558]], "fractional_positions": {"Zn": "0.0133 0.9824 0.9980; 0.1770 0.2581 0.0017; 0.0204 0.9891 0.5058; 0.1790 0.2577 0.4985; 0.0015 0.1481 0.7452; 0.1743 0.4218 0.7562; 0.0049 0.6768 0.2336; 0.0117 0.5137 0.4889; 0.0179 0.6817 0.7696; 0.3342 0.1622 0.2442; 0.4906 0.4233 0.2390; 0.4883 0.2526 0.5066; 0.5006 0.9078 0.2472; 0.4923 0.9083 0.7569; 0.8269 0.2511 0.0137; 0.6558 0.9996 0.5034; 0.8294 0.2506 0.4737; 0.6552 0.1649 0.7525; 0.8341 0.4141 0.7578; 0.6522 0.4990 0.0020; 0.8405 0.9280 0.2386; 0.6566 0.5080 0.5021; 0.8298 0.7491 0.5026; 0.6554 0.6632 0.7555", "Be": "0.0100 0.1716 0.2556; 0.1631 0.4254 0.2463; 0.0039 0.5100 0.0172; 0.1879 0.7509 0.0029; 0.1829 0.9167 0.2465; 0.1872 0.7546 0.4907; 0.1807 0.9061 0.7504; 0.3395 0.9873 0.9983; 0.4935 0.2352 0.9961; 0.3310 0.9871 0.5017; 0.3297 0.1586 0.7570; 0.4789 0.4150 0.7568; 0.3208 0.5126 0.0014; 0.4961 0.7461 0.0082; 0.3322 0.6674 0.2435; 0.3336 0.5133 0.4914; 0.4855 0.7468 0.4913; 0.3378 0.6664 0.7340; 0.6566 0.9979 0.0048; 0.6645 0.1707 0.2389; 0.8378 0.4228 0.2506; 0.8130 0.7552 0.0105; 0.6590 0.6652 0.2467; 0.8329 0.9059 0.7660", "O": "0.0332 0.0114 0.2023; 0.1535 0.2673 0.2062; 0.0111 0.1632 0.4241; 0.1915 0.4324 0.4209; 0.0068 0.9619 0.7142; 0.1845 0.2401 0.7034; 0.0007 0.1634 0.9451; 0.1620 0.4458 0.9566; 0.9999 0.4882 0.1914; 0.1939 0.7637 0.1781; 0.0281 0.6942 0.4390; 0.1952 0.9039 0.4264; 0.9996 0.5101 0.6875; 0.1958 0.7573 0.6775; 0.0053 0.6763 0.9753; 0.1972 0.8979 0.9266; 0.3208 0.9892 0.1678; 0.5144 0.2466 0.1669; 0.3344 0.1334 0.4434; 0.4738 0.4283 0.4404; 0.3161 0.0053 0.6848; 0.4704 0.2568 0.7083; 0.3470 0.1461 0.9353; 0.4672 0.4075 0.9369; 0.3088 0.5157 0.1772; 0.4957 0.7241 0.1818; 0.3336 0.6669 0.4278; 0.4784 0.9019 0.4532; 0.3447 0.5131 0.6771; 0.4822 0.7378 0.6664; 0.3393 0.6660 0.9347; 0.5001 0.9090 0.9639; 0.6638 0.0203 0.1744; 0.8346 0.2517 0.2154; 0.6488 0.1666 0.4083; 0.8337 0.4317 0.4197; 0.6871 0.9840 0.7044; 0.8322 0.2435 0.6764; 0.6466 0.1554 0.9517; 0.8544 0.4341 0.9569; 0.6853 0.5087 0.2047; 0.8056 0.7469 0.1805; 0.6418 0.6831 0.4219; 0.8350 0.9238 0.4366; 0.6373 0.4796 0.7063; 0.8314 0.7595 0.7056; 0.6573 0.6848 0.9554; 0.8137 0.9073 0.9457"}}, "run_times": ["one phase's search with PET-MAD, and its r²SCAN+rVV10 relaxations in our DFT code, 6 runs (96 atoms): 97 to 982 s each on 8 vCPUs (AMD EPYC, Intel Xeon).", "one route's r²SCAN+rVV10 relaxations and elastic bands in our DFT code, with starts and steps from PET-MAD (96 atoms): 556 s on 8 vCPUs (Intel Xeon).", "r²SCAN+rVV10 single points in our DFT code, with a search for lower electronic states and Bader charges (96 atoms): 293 s on 8 vCPUs (AMD EPYC).", "the phases, bands and saddle relaxed again in r²SCAN, in our DFT code, with steps from PET-MAD (96 atoms): 760 s on 8 vCPUs (Intel Xeon).", "r²SCAN single points in our DFT code, with a search for lower electronic states (96 atoms): 154 s on 8 vCPUs (Intel Xeon).", "the phases, bands and saddle relaxed again in PBEsol, in our DFT code, with steps from PET-MAD (96 atoms): 295 s on 8 vCPUs (Intel Xeon).", "PBEsol single points in our DFT code, with a search for lower electronic states (96 atoms): 73 s on 8 vCPUs (Intel Xeon).", "the phases, bands and saddle relaxed again in LDA, in our DFT code, with steps from PET-MAD (96 atoms): 310 s on 8 vCPUs (Intel Xeon).", "LDA single points in our DFT code, with a search for lower electronic states (96 atoms): 99 s on 8 vCPUs (Intel Xeon).", "HSE06 single points in our DFT code, with a search for lower electronic states (96 atoms): 1,745 s on 16 vCPUs (Intel Xeon)."]}